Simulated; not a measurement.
{"material": "amorphous SiO₂/largely crystalline HfO₂ with an oxide layer of 50% Eu and 50% Nb", "family": "dipole layers between amorphous silica and largely crystalline hafnia", "design": {"dopant": "Eu", "codopant": "Nb", "share": 50}, "added_cations_1e14_per_cm2": {"Eu": 3.63, "Nb": 3.63}, "method": "Learned potentials made this structure. NEP89 quenched the two films, and PET-MAD relaxed them, and then, with every mass set to 25 u, melted the middle of the stack at 5000 K, held it at 3200 K for 4.5 ps, cooled it to 1400 K in 9 ps and then to 100 K, and relaxed it. r²SCAN in VASP at 420 eV (PAW, Γ point, dipole correction) then relaxed it for up to 12 steps, towards 0.12 eV/Å. Atoms tagged 0 stayed where the potentials put them, and those tagged 2 moved as one body. A threshold shift is the vacuum step of a blank, which is the same stack with a layer of HfO₂, less this stack's. The learned potential is poor for open 4f shells, so it melted Y in place of Eu, and only the DFT relaxation tells the two apart. There Eu is trivalent, with its 4f electrons held in the core, so their levels are left out of the gap. Our DFT code has no PAW file of Eu, Gd or Yb with 4f in the core, so VASP calculated these cells. The undoped ones are our DFT code's.", "check_against_measurements": "This method missed its check: for six elements, differences between mean shifts were 0.32 V off, where 0.25 was allowed and predicting no change gives 0.44. That supports a large change's direction, and not its size. The other quantities are unchecked. No measured shift was compared for Eu. No measured shift was compared for Nb.", "limits": "There is no silicon channel, gate metal or fixed charge, and the layer was put at the interface by hand. The potentials have no explicit long-range electrostatics. PET-MAD's energies favour large dipoles more than r²SCAN's do, so it probably exaggerates differences between layers. The slab's free faces can set its gap. The melt's height is fixed by an assumed volume for each oxide, which the added thickness mostly repeats.", "note": "This is one small glass. Its step scatters from glass to glass by 0.6 to 1.2 V, depending on the layer, so only the mean of many is a prediction. A state's shares are of its weight inside VASP's PAW spheres, and another division would give other shares.", "zero_of_the_shifts": "The blank only adds HfO₂ to HfO₂, which should shift nothing, yet its vacuum step lies 0.26 ± 0.05 V from that of the stack with no layer, for an unknown cause. So the zero of these shifts is unsure by about that much, and those from the blank were mostly more negative than the measured ones. This layer's mean shift is negative from the blank and positive from the stack with no layer, so the calculation doesn't show which way it moves a threshold.", "threshold_shift_of_all_cells_V": {"mean": -0.213, "standard_error": 0.067, "cells": 127, "mean_from_the_stack_with_no_layer": 0.052}, "r2SCAN": {"vacuum_step_hafnia_less_silica_eV": -1.396, "slab_gap_eV": 2.96, "highest_filled_state_shares": {"Si": 0.0, "O": 0.91, "Hf": 0.06, "Eu": 0.03, "Nb": 0.0}, "lowest_empty_state_shares": {"Si": 0.01, "O": 0.15, "Hf": 0.04, "Eu": 0.02, "Nb": 0.78}, "threshold_shift_V": -0.13, "largest_force_left_eV_per_angstrom": 0.214, "dopants": {"Eu": {"effective_coordination_number": 5.69, "oxygen_bond_angstrom": 2.325, "share_of_its_oxygens_on_Si": 0.35, "share_of_its_oxygens_on_Hf": 0.48}, "Nb": {"effective_coordination_number": 4.69, "oxygen_bond_angstrom": 1.947, "share_of_its_oxygens_on_Si": 0.26, "share_of_its_oxygens_on_Hf": 0.47}}, "Si_O_Si_bridges": 41, "oxygens_on_one_Si": 13, "O_O_bonds": 0}, "structure_from_the_learned_potentials": {"cell_angstrom": [10.5, 10.5, 30.0], "elements": "Si Si O O Si O Si O Si Si O O O O O O Si O O Si O O Si O O O O O Si O O O O Si O O Si Si O O Si O Si Si O O Si Si O O O O O O Si O O O O O O O Si O O Si O Si Si O O Si O O O Hf Hf O Hf Hf O Hf Hf O O O O O O Hf O O O O O O O O O Hf Hf O O O Hf Hf O O O Hf O O O O Hf O Hf O O Hf Hf O Hf Hf Hf Hf O O O O O Hf O Hf O O O O O Hf O O O Hf Eu O O Eu Nb Nb O Eu O Nb O O O O O Nb Eu O O O O O O O", "tags": "101011110001111000100001101100000001100111100011101010011100011000010001112212221112122122111221222121121112122221211122121121211122221121211122111111111111111111111111", "positions_angstrom": [[0.535, 5.214, 13.911], [3.743, 7.962, 6.416], [0.576, 5.329, 12.323], [6.683, 7.696, 8.311], [9.98, 4.876, 11.136], [1.226, 7.825, 9.735], [8.808, 9.353, 12.295], [2.735, 5.641, 9.481], [7.82, 4.75, 7.469], [2.595, 2.684, 7.745], [5.491, 1.182, 6.582], [2.684, 2.508, 12.29], [6.023, 9.679, 10.432], [4.812, 0.743, 14.133], [8.67, 0.43, 12.473], [7.615, 5.301, 8.987], [2.109, 6.927, 8.725], [10.08, 1.79, 8.582], [6.107, 6.97, 10.677], [6.416, 6.373, 9.195], [4.412, 10.348, 8.544], [3.906, 3.559, 8.065], [4.159, 0.345, 7.008], [2.295, 10.394, 12.684], [7.374, 8.57, 12.343], [9.396, 4.462, 7.306], [6.988, 2.007, 14.644], [4.473, 1.266, 10.886], [6.806, 7.455, 6.699], [1.114, 6.364, 7.593], [6.284, 1.548, 9.079], [2.072, 2.208, 9.182], [2.573, 7.153, 5.564], [4.028, 4.717, 9.185], [5.128, 5.672, 8.532], [0.233, 3.88, 10.081], [10.088, 7.804, 9.834], [6.64, 1.864, 7.513], [7.368, 5.939, 6.444], [2.738, 10.312, 15.64], [1.55, 1.318, 12.465], [4.751, 8.589, 12.445], [9.225, 8.746, 15.181], [9.496, 8.738, 6.771], [3.752, 9.564, 6.116], [1.523, 3.654, 7.072], [5.413, 2.246, 14.26], [0.561, 2.327, 9.768], [4.333, 3.952, 10.596], [0.493, 5.216, 5.376], [5.231, 2.949, 12.816], [6.892, 3.44, 7.236], [0.591, 1.516, 13.781], [9.544, 8.254, 8.332], [1.056, 6.641, 6.001], [9.676, 6.3, 10.365], [9.59, 8.885, 10.928], [0.564, 1.465, 11.156], [3.296, 7.754, 7.98], [2.926, 1.389, 6.855], [8.011, 1.134, 7.116], [9.576, 8.664, 13.599], [4.164, 2.692, 11.603], [10.473, 7.84, 5.819], [5.292, 7.533, 6.083], [9.605, 1.288, 7.088], [10.063, 10.273, 6.706], [5.304, 0.446, 9.762], [0.107, 3.94, 6.368], [7.954, 8.522, 6.229], [10.096, 2.412, 5.979], [6.034, 8.416, 11.464], [5.793, 2.399, 20.946], [5.834, 9.309, 20.984], [1.931, 4.063, 22.807], [8.651, 0.562, 24.189], [3.774, 9.677, 13.767], [4.649, 7.567, 22.614], [3.404, 0.564, 24.198], [6.065, 2.313, 23.088], [0.599, 3.847, 18.935], [1.745, 9.306, 19.287], [1.851, 2.218, 19.064], [9.902, 4.066, 22.603], [0.622, 2.249, 20.912], [9.9, 0.565, 22.607], [4.7, 2.317, 24.565], [3.33, 5.428, 16.688], [4.65, 0.568, 22.611], [0.818, 5.814, 23.089], [7.929, 7.802, 15.56], [0.472, 5.809, 21.01], [8.558, 2.3, 20.56], [9.899, 7.565, 22.604], [1.93, 7.566, 22.809], [8.297, 7.795, 18.856], [9.948, 2.316, 24.563], [7.508, 9.315, 24.613], [7.507, 5.81, 24.618], [7.055, 9.369, 19.282], [6.065, 9.314, 23.091], [3.5, 3.378, 18.384], [6.49, 2.412, 17.214], [2.257, 2.314, 24.624], [9.742, 7.492, 20.403], [9.725, 0.624, 20.52], [3.4, 5.826, 20.142], [2.258, 9.314, 24.623], [0.552, 9.32, 20.973], [3.402, 7.564, 24.2], [7.18, 0.564, 22.797], [4.65, 4.071, 22.613], [1.93, 0.564, 22.81], [6.148, 10.157, 16.758], [0.817, 2.314, 23.092], [8.806, 10.308, 15.507], [9.821, 4.157, 20.499], [8.572, 3.807, 18.462], [9.949, 9.31, 24.563], [8.654, 7.56, 24.19], [4.373, 4.112, 20.453], [7.506, 2.311, 24.612], [4.386, 0.544, 20.539], [4.494, 7.442, 20.52], [0.816, 9.313, 23.092], [4.042, 9.793, 16.995], [7.18, 4.064, 22.798], [3.298, 9.2, 20.562], [5.823, 5.856, 20.943], [3.151, 0.426, 18.591], [7.176, 7.562, 22.805], [3.402, 4.064, 24.2], [9.949, 5.811, 24.56], [8.653, 4.061, 24.188], [0.574, 0.486, 18.932], [3.252, 2.275, 20.606], [4.7, 5.815, 24.575], [8.151, 0.64, 18.383], [2.257, 5.814, 24.62], [6.991, 2.356, 19.248], [8.581, 5.734, 20.417], [5.991, 6.256, 13.99], [4.702, 9.316, 24.569], [6.063, 5.812, 23.096], [1.388, 6.917, 16.81], [4.647, 3.144, 15.422], [6.029, 5.691, 16.781], [0.526, 0.644, 15.806], [6.121, 7.116, 15.442], [4.566, 4.205, 17.027], [0.108, 8.659, 16.034], [8.947, 2.381, 13.354], [5.794, 0.604, 19.175], [7.464, 1.015, 16.482], [5.771, 4.127, 18.937], [9.176, 2.19, 16.19], [1.358, 6.262, 14.707], [1.138, 2.398, 17.026], [4.623, 8.409, 15.404], [10.072, 3.655, 17.187], [7.076, 5.977, 18.891], [8.532, 9.504, 20.64], [2.886, 8.399, 17.769], [10.205, 4.05, 14.57], [10.268, 5.425, 16.89], [8.878, 4.006, 11.909], [5.629, 7.839, 18.871], [0.606, 7.693, 18.91]]}, "structure_after_r2SCAN": {"cell_angstrom": [10.5, 10.5, 30.0], "elements": "Si Si O O Si O Si O Si Si O O O O O O Si O O Si O O Si O O O O O Si O O O O Si O O Si Si O O Si O Si Si O O Si Si O O O O O O Si O O O O O O O Si O O Si O Si Si O O Si O O O Hf Hf O Hf Hf O Hf Hf O O O O O O Hf O O O O O O O O O Hf Hf O O O Hf Hf O O O Hf O O O O Hf O Hf O O Hf Hf O Hf Hf Hf Hf O O O O O Hf O Hf O O O O O Hf O O O Hf Eu O O Eu Nb Nb O Eu O Nb O O O O O Nb Eu O O O O O O O", "tags": "101011110001111000100001101100000001100111100011101010011100011000010001112212221112122122111221222121121112122221211122121121211122221121211122111111111111111111111111", "positions_angstrom": [[0.786, 5.366, 13.756], [3.743, 7.962, 6.416], [0.714, 5.362, 12.177], [6.683, 7.696, 8.311], [10.03, 4.943, 11.056], [1.248, 7.851, 9.731], [8.829, 9.414, 12.189], [2.731, 5.636, 9.478], [7.82, 4.75, 7.469], [2.595, 2.684, 7.745], [5.491, 1.182, 6.582], [2.768, 2.566, 12.242], [6.08, 9.674, 10.408], [4.883, 0.724, 13.986], [8.649, 0.486, 12.315], [7.615, 5.301, 8.987], [2.109, 6.927, 8.725], [10.08, 1.79, 8.582], [6.147, 6.974, 10.676], [6.416, 6.373, 9.195], [4.412, 10.348, 8.544], [3.906, 3.559, 8.065], [4.159, 0.345, 7.008], [2.359, 10.446, 12.593], [7.406, 8.608, 12.353], [9.396, 4.462, 7.306], [7.087, 1.972, 14.449], [4.466, 1.24, 10.844], [6.806, 7.455, 6.699], [1.114, 6.364, 7.593], [6.284, 1.548, 9.079], [2.072, 2.208, 9.182], [2.573, 7.153, 5.564], [4.028, 4.717, 9.185], [5.128, 5.672, 8.532], [0.222, 3.933, 9.977], [10.11, 7.842, 9.803], [6.64, 1.864, 7.513], [7.368, 5.939, 6.444], [2.943, 10.166, 15.57], [1.637, 1.383, 12.408], [4.764, 8.567, 12.386], [9.455, 8.834, 15.005], [9.496, 8.738, 6.771], [3.752, 9.564, 6.116], [1.523, 3.654, 7.072], [5.511, 2.207, 14.084], [0.558, 2.374, 9.737], [4.381, 3.968, 10.57], [0.493, 5.216, 5.376], [5.391, 2.926, 12.652], [6.892, 3.44, 7.236], [0.723, 1.6, 13.732], [9.544, 8.254, 8.332], [1.056, 6.641, 6.001], [9.682, 6.361, 10.336], [9.569, 8.959, 10.819], [0.563, 1.588, 11.171], [3.296, 7.754, 7.98], [2.926, 1.389, 6.855], [8.011, 1.134, 7.116], [9.736, 8.781, 13.413], [4.234, 2.688, 11.53], [10.473, 7.84, 5.819], [5.292, 7.533, 6.083], [9.605, 1.288, 7.088], [10.063, 10.273, 6.706], [5.328, 0.422, 9.746], [0.107, 3.94, 6.368], [7.954, 8.522, 6.229], [10.096, 2.412, 5.979], [6.073, 8.416, 11.447], [5.984, 2.752, 20.592], [6.028, 9.554, 20.581], [2.123, 4.368, 22.396], [8.843, 0.867, 23.778], [3.8, 9.677, 13.684], [4.841, 7.873, 22.203], [3.596, 0.869, 23.788], [6.257, 2.619, 22.677], [0.842, 4.154, 18.554], [1.964, 9.578, 19.006], [2.039, 2.496, 18.713], [10.094, 4.371, 22.192], [0.821, 2.52, 20.485], [10.093, 0.87, 22.196], [4.892, 2.622, 24.154], [3.645, 5.626, 16.328], [4.842, 0.873, 22.2], [1.01, 6.119, 22.678], [8.209, 7.832, 15.362], [0.677, 6.104, 20.616], [8.77, 2.622, 20.26], [10.091, 7.87, 22.193], [2.122, 7.871, 22.398], [8.502, 8.13, 18.51], [10.14, 2.622, 24.152], [7.7, 9.62, 24.202], [7.7, 6.115, 24.207], [7.258, 9.68, 18.917], [6.257, 9.619, 22.68], [3.679, 3.631, 18.095], [6.678, 2.628, 16.938], [2.45, 2.619, 24.213], [9.91, 7.801, 20.04], [9.886, 0.913, 20.094], [3.591, 6.095, 19.796], [2.451, 9.62, 24.212], [0.738, 9.67, 20.601], [3.595, 7.869, 23.79], [7.372, 0.869, 22.386], [4.842, 4.377, 22.202], [2.122, 0.869, 22.4], [6.479, 10.242, 16.679], [1.009, 2.619, 22.681], [9.03, 10.389, 15.372], [10.044, 4.464, 20.102], [8.773, 4.062, 18.116], [10.141, 9.615, 24.152], [8.846, 7.866, 23.779], [4.546, 4.38, 20.091], [7.699, 2.617, 24.201], [4.569, 0.816, 20.17], [4.659, 7.742, 20.099], [1.008, 9.618, 22.681], [4.4, 9.718, 16.872], [7.372, 4.369, 22.387], [3.482, 9.498, 20.318], [6.019, 6.21, 20.518], [3.416, 0.592, 18.271], [7.369, 7.867, 22.394], [3.595, 4.369, 23.789], [10.141, 6.116, 24.149], [8.845, 4.366, 23.777], [0.801, 0.735, 18.488], [3.444, 2.527, 20.252], [4.892, 6.12, 24.164], [8.452, 0.944, 18.2], [2.449, 6.12, 24.209], [7.215, 2.674, 18.961], [8.809, 6.026, 20.02], [6.247, 6.273, 13.601], [4.894, 9.622, 24.158], [6.255, 6.117, 22.685], [1.688, 7.067, 16.628], [4.74, 3.13, 15.194], [6.327, 5.755, 16.38], [0.779, 0.702, 15.773], [6.394, 7.18, 15.062], [4.829, 4.329, 16.712], [0.365, 8.753, 15.798], [9.09, 2.404, 13.227], [6.054, 0.94, 18.91], [7.715, 1.205, 16.261], [5.955, 4.383, 18.593], [9.35, 2.35, 15.897], [1.674, 6.437, 14.441], [1.376, 2.68, 16.693], [4.884, 8.468, 15.224], [10.292, 3.944, 16.783], [7.299, 6.273, 18.459], [8.736, 9.794, 20.303], [3.208, 8.447, 17.764], [10.491, 4.232, 14.529], [10.384, 5.768, 16.636], [8.939, 4.124, 11.88], [5.769, 8.223, 18.402], [0.782, 8.02, 18.602]]}, "run_times": ["melt and quench of 2 cells with the learned potential PET-MAD, 64 runs (168 atoms): 2,501 to 6,194 s each on 4 vCPUs (AMD EPYC, Intel Xeon).", "r²SCAN relaxation in VASP, 128 runs (168 atoms): 1,434 to 18,487 s each on 16 vCPUs (AMD EPYC, Intel Xeon).", "HSE06 single point in VASP, 4 runs (168 atoms): 1,682 to 2,807 s each on 16 vCPUs (AMD EPYC, Intel Xeon)."]}